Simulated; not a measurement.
{"formula": "SrPt", "space_group": "P6_3/mmc", "property": "relaxed structure and formation energy", "method": {"name": "r²SCAN", "program": "our DFT code", "known_error": "On alloys and other crystals with few anions or none in our tests, it missed measured formation enthalpies by 0.05 eV per atom and volumes by 1.5% on average. Its competing phases and elements may have used any of our builds. Put on one zero, their energies agreed within 0.13 meV per atom in nine of ten, but about one magnetic run in fifty ended in another state."}, "notes": ["A learned potential took the relaxation's first steps, and DFT finished it. No distortion of lower symmetry was looked for, except any that an order of spins or orbitals brings, so the crystal may be unstable against one.", "The values with spin–orbit coupling rest on a further run, with no atom moved. All the others leave it out. In our tests on six compounds, our DFT code and VASP differed by 0.01 eV per atom on average in the coupling's effect on the formation energy.", "The hull is built from a list of measured and predicted phases of these elements, in the same method. Most of those were relaxed by a learned potential and then loosely by DFT, which in a few left the potential's cell as it was.", "In our tests the cohesive energies of 22 transition metals missed by 0.4 eV per atom on average, and a compound carries its elements' errors in proportion.", "The states at the Fermi level are averaged over about 0.1 eV.", "The formation energy is relative to fcc Sr (ferromagnetic in r²SCAN, unlike the real metal; the moments lower that metal by about 8 meV per Sr atom) and fcc Pt."], "values": {"formation_energy_eV_per_atom": -0.901, "energy_above_hull_meV_per_atom": 0, "cohesive_energy_eV_per_atom": 4.64, "band_gap_eV": 0.0, "states_at_fermi_level_per_eV_per_atom": 0.31, "unenhanced_sommerfeld_coefficient_mJ_per_K2_per_mol_of_atoms": 0.72, "density_g_per_cm3": 8.53, "volume_Å3_per_atom": 27.53, "magnetic_order": "none", "formation_energy_with_spin_orbit_eV_per_atom": -0.844, "band_gap_with_spin_orbit_eV": 0.0, "states_at_fermi_level_with_spin_orbit_per_eV_per_atom": 0.3, "dimensions_of_bonding": 3, "is_polar": false, "nearest_neighbours_Å": {"Pt–Pt": 2.71, "Sr–Pt": 3.11}, "neighbours": {"Sr": "6 Pt at 3.11 Å and 6 Sr at 3.89 Å", "Pt": "2 Pt at 2.71 Å (180° apart) and 6 Sr at 3.11 Å"}, "lowest_mixture_of_other_formulas": [{"formula": "Sr5Pt4", "space_group": "Pnma", "share_of_atoms": 0.643, "formation_energy_eV_per_atom": -0.85, "structure_is_from": "the Materials Project"}, {"formula": "Sr2Pt3", "space_group": "Cmce", "share_of_atoms": 0.357, "formation_energy_eV_per_atom": -0.945, "structure_is_from": "OQMD"}], "energy_above_that_mixture_meV_per_atom": -17}, "structure": {"cell": {"a": 4.847, "c": 5.414}, "sites": [["Sr", "2c", "1/3", "2/3", 0.25], ["Pt", "2a", 0, 0, 0]], "relaxed_in": "r²SCAN", "before_relaxation": {"source": "a calculated one from the Open Quantum Materials Database", "space_group": "P6_3/mmc", "cell": {"a": 4.874, "c": 5.414}, "sites": [["Sr", "2c", "1/3", "2/3", 0.25], ["Pt", "2a", 0, 0, 0]]}}, "notes_on_the_results": {"notes": ["Only estimates put some other structures of this formula higher, so one may still be lower. They rest partly on a stored DFT result in VASP's r²SCAN+D3, shifted by a fit to the scale of our DFT code's r²SCAN, and partly on a structure that a learned potential relaxed, and DFT didn't. The nearest are in space groups Cmcm and Pnma, and are estimated to lie about 35 and 35 meV per atom higher.", "The relaxed crystal is itself among the listed phases, one built by analogy with a form of BaPt.", "No lower state came from starting with parallel spins."]}, "run_times": {"relaxation_and_ground_state": ["The learned potential PET-MAD, first guess at the structure, which DFT may not use (4 atoms): 13 s on 4 vCPUs (AMD EPYC).", "Our DFT code, r²SCAN single point, 4 runs (4 atoms): from 5 s (448 k-points, light settings) to 9 s (448 k-points, spin-polarised, light settings) on 4 vCPUs, summing to 30 s.", "Our DFT code, r²SCAN relaxation (4 atoms, 448 k-points, 5 steps): 10 s on 4 vCPUs (AMD EPYC).", "Our DFT code, r²SCAN relaxation (4 atoms, 2,548 k-points, 5 steps): 6 s on 16 vCPUs (AMD EPYC).", "Our DFT code, r²SCAN single point with band energies (4 atoms, 8×8×8 k-mesh, bands at 176 k-points): 11 s on 4 vCPUs (AMD EPYC).", "Our DFT code, r²SCAN single point with density of states (4 atoms, 1,584 k-points): 16 s on 4 vCPUs (Intel Xeon).", "Our DFT code, r²SCAN+SOC single point with density of states (4 atoms, 1,584 k-points): 20 s on 16 vCPUs (AMD EPYC).", "Together these used 12 vCPU-minutes."]}}